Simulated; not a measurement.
{"formula": "K6Cu2O5", "space_group": "C2/m", "property": "relaxed structure and formation energy", "method": {"name": "r²SCAN+U (U = 3 eV on Cu)", "program": "dft", "known_error": "On oxides, oxysalts and halides of mono- and divalent Cu in our tests, each left out of the fit of its elements' energies, it missed measured formation enthalpies by 0.02 eV per atom on average. Its competing phases and elements may have used any of our builds. Put on one zero, their energies agreed within 0.13 meV per atom in nine of ten, but about one magnetic run in fifty ended in another state."}, "notes": ["A learned potential took the relaxation's first steps, and DFT finished it. No distortion of lower symmetry was looked for, except any that an order of spins or orbitals brings, so the crystal may be unstable against one.", "The hull is built from a list of measured and predicted phases of these elements, in the same method. Most of those were relaxed by a learned potential and then loosely by DFT, which in a few left the potential's cell as it was.", "The energies of the metals with a U, and of O₂, F₂ and Cl₂, each have a shift that is fitted to measured formation enthalpies.", "A label such as K1 counts that element's sites, in the structure's order.", "The formation energy is relative to bcc K, Cu's fitted energy and O₂'s fitted energy.", "Our list of phases has no other structure of this formula, so none was compared.", "In our tests on ten oxides and oxychlorides of divalent Cu, the gap in r²SCAN with a U missed measured ones by 0.4 eV on average, and was from 1.0 too narrow to 0.4 too wide.", "r²SCAN+U can choose the wrong magnetic order, or give one to a crystal that really has none."], "caution": "Some of these results are doubtful; see the notes after them.", "values": {"formation_energy_eV_per_atom": -1.203, "energy_above_hull_meV_per_atom": 40, "band_gap_eV": 1.34, "gap_is_direct": false, "least_direct_gap_eV": 1.36, "density_g_per_cm3": 2.93, "volume_Å3_per_atom": 19.27, "magnetic_order": "antiferromagnetic", "kind_of_order_is_decided_in_this_method": true, "net_moment_μB_per_formula_unit": 0.0, "dimensions_of_bonding": 3, "is_polar": false, "nearest_neighbours_Å": {"Cu–O": 1.85, "K–O": 2.57}, "neighbours": {"K1": "5 O (2 at 2.63, 1 at 2.70 and 2 at 3.19 Å)", "K2": "4 O (2 at 2.57 and 2 at 2.67 Å) [KO₄, with angles of 94, 97, 110 and 141°]", "K3": "5 O (2 at 2.72, 2 at 2.99 and 1 at 3.07 Å) and 1 K at 3.07 Å", "Cu": "3 O (2 at 1.85 and 1 at 1.88 Å) [CuO₃ trigonal plane]", "O1": "2 Cu at 1.88 Å (180° apart) and 4 K (2 at 2.70 and 2 at 3.07 Å)", "O2": "1 Cu at 1.85 Å and 6 K at 2.57 to 3.19 Å"}, "shortest_distances_of_other_pairs_Å": {"K–Cu": 3.2, "Cu–Cu": 3.77}, "lowest_mixture_of_other_formulas": [{"formula": "K3CuO3", "space_group": "P-1", "share_of_atoms": 0.538, "formation_energy_eV_per_atom": -1.244, "structure_is_by_analogy": true}, {"formula": "K3CuO2", "space_group": "P4_12_12", "share_of_atoms": 0.462, "formation_energy_eV_per_atom": -1.242, "structure_is_from": "the Materials Project"}], "energy_above_that_mixture_meV_per_atom": 40}, "structure": {"cell": {"a": 6.741, "b": 11.302, "c": 6.585, "beta": 87.12}, "sites": [["K", "4g", 0, 0.2386, 0], ["K", "4h", 0, 0.2127, 0.5], ["K", "4i", 0.3458, 0, 0.6794], ["Cu", "4i", 0.2058, 0, 0.183], ["O", "2a", 0, 0, 0], ["O", "8j", 0.1784, 0.3668, 0.7112]], "relaxed_in": "r²SCAN+U (U = 3 eV on Cu)", "before_relaxation": {"source": "a calculated one, made by putting other elements into a structure from the Materials Project or the Crystallography Open Database and relaxing it with the learned potential PET-OMat", "space_group": "C2/m", "cell": {"a": 6.675, "b": 11.929, "c": 6.589, "beta": 90.21}, "sites": [["K", "4g", 0, 0.2253, 0], ["K", "4h", 0, 0.2222, 0.5], ["K", "4i", 0.3419, 0, 0.7138], ["Cu", "4i", 0.209, 0, 0.2036], ["O", "2a", 0, 0, 0], ["O", "8j", 0.2045, 0.3571, 0.7337]]}}, "notes_on_the_results": {"notes": ["Through its 3 O, Cu shares a corner with 1 Cu (Cu–O–Cu 180°). That count leaves out K.", "Against the structure on which the magnetic orders were first compared, the lowest one's relaxation strains the crystal by up to 1.2% and shifts atoms by up to 0.14 Å.", "Occupations of the d shells' natural orbitals, out of 1 for each spin, with U = 3 eV on Cu: Cu, majority 1.00 × 2, 0.99, 0.98, 0.97 and minority 1.00 × 2, 0.99, 0.96, 0.47.", "The electrons with a U may settle in several states, and this is the lowest that a search found in this cell.", "The band gap is indirect, from Γ to a point near k = (0, 0.7, 0). The least direct gap lies at a point near k = (0, 0.56, 0). Here k is in the reciprocal axes of the conventional cell."]}, "run_times": {"relaxation_and_ground_state": ["r²SCAN+U single point, 15 runs: from 17 s (13 atoms, 36 k-points, light settings) to 98 s (26 atoms, 18 k-points, spin-polarised, light settings) on 4 vCPUs (Intel Xeon), summing to 13 min.", "r²SCAN+U single point, 8 runs (spin-polarised): from 15 s (26 atoms, 18 k-points, light settings) to 70 s (26 atoms, 96 k-points) on 16 vCPUs (Intel Xeon), summing to 4.2 min.", "r²SCAN+U search for the lowest filling of the orbitals, 3 runs (13 atoms, 12 k-points, spin-polarised, light settings): 60 s to 2.0 min each on 4 vCPUs (Intel Xeon), summing to 4.9 min.", "r²SCAN+U relaxation, 5 runs (13 atoms, spin-polarised): from 15 s (36 k-points, 2 steps) to 2.8 min (90 k-points, 11 steps) on 16 vCPUs (Intel Xeon), summing to 5.4 min.", "r²SCAN+U single point with band energies, 2 runs (13 atoms, 192 k-points, spin-polarised): 32 s (bands at 15 k-points) and 41 s (bands at 101 k-points) on 16 vCPUs (Intel Xeon).", "Together these used 4.1 vCPU-hours."]}}